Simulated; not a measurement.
{"formula": "PbSb2Te4", "space_group": "R-3m", "property": "lattice thermal conductivity", "of": {"temperature_K": 600}, "method": {"name": "the phonons' Boltzmann equation with three-phonon, four-phonon and isotope scattering, and wave-like tunnelling between branches, on forces from r²SCAN+rVV10", "program": "The DFT code, phono3py 4.13 and FourPhonon 1.3, with our own scripts for the force constants", "known_error": "In our tests near 300 K, some in PBEsol, crystals that were too anharmonic for this method or had imaginary modes came out at 0.3 to 4 times the measured value."}, "notes": ["The crystal is taken as perfectly ordered, and any mixing of its elements on one kind of site, as in a solid solution, would usually lower the conductivity, and greatly if their masses differ widely.", "An element's sites are numbered in the order in which the structure lists them.", "Wavevectors q are in the reciprocal axes of the conventional cell.", "The vibrations are calculated without spin–orbit coupling, which can shift them with such heavy atoms.", "The remaining notes are on the crystal's structure and ground state.", "Without spin–orbit coupling, the gap in r²SCAN+rVV10 of a compound of Pb, Bi or Po can be far wider than the real one, as it is in PbTe and Bi₂Te₃.", "With spin–orbit coupling a gap in r²SCAN+rVV10 is usually too narrow, so it needn't be nearer the real one than the gap without."], "caution": "Some of these results are doubtful; see the notes after them.", "structure": {"cell": {"a": 4.363, "c": 42.3}, "sites": [["Pb", "3a", 0, 0, 0], ["Sb", "6c", 0, 0, 0.4265], ["Te", "6c", 0, 0, 0.132], ["Te", "6c", 0, 0, 0.2862]], "relaxed_in": "r²SCAN+rVV10", "starting_structure": "a calculated one from the Materials Project"}, "values": {"conductivity_W_per_m_K": null}, "ground_state": {"method": "r²SCAN+rVV10", "program": "dft", "energy_above_hull_meV_per_atom": 7, "magnetic_order": "none"}, "notes_on_the_results": {"notes": ["The conductivity isn't settled, since in displacements as large as thermal motion's at 600 K the cubic forces are 32.5% of the harmonic ones, and we trust force constants of the lattice at rest only up to 30%. The fitted force constants give no imaginary phonon.", "Its phonons' widths are on average 9.3% of their frequencies, where we trust this perturbation theory only up to 8%. Much of the heat would pass by tunnelling between modes, which this method overestimates in a crystal of weakly bound layers, chains or molecules. The solution itself came to 0.62 W/(m K), as a mean over directions. That and the figures below may be far off, and count as no values. In our tests, crystals that were too anharmonic mostly came out at 0.4 to 0.9 times their measured conductivities, but CuI at 4 times. The force constants were fitted to the forces in 114 randomly displaced supercells, with Born charges found by perturbation theory with r²SCAN.", "By direction, the solution came to 0.75 W/(m K) in the plane of a and b, and 0.37 along c. The lowest isn't settled, since much of it is tunnelling between modes, which this method overestimates across weakly bound layers or chains.", "The heat capacity is 1.24 MJ/(m³ K). In displacements as large as classical thermal motion's, the cubic forces are 32% of the harmonic ones. The strongest bonds set that figure, which says little of a loosely held atom. Over all the modes, most of which carry little heat, the phonons' widths are on average 9.3% of their frequencies. Four-phonon collisions make 17% of the scattering of those that carry the heat.", "Half of the heat is carried by phonons below 29 cm⁻¹, and nine tenths below 95, in a spectrum that reaches 165. Half is carried by free paths of over 4.8 nm, in modes that hold 2.1% of the heat capacity. Half is carried by phonons that are faster than 1.3 km/s, and half by those that live longer than 4.1 ps. These medians follow whichever modes still carry the heat, so more scattering can raise them.", "By frequency, in steps of 20 cm⁻¹ from zero, the shares of the heat are 31, 32, 16, 7, 6 and 4%, with 5% above 120. By branch, counted from the lowest at each wavevector, the first 6 carry 26, 19, 20, 4, 5 and 4%, and the other 15 together 22%.", "These are the 8 modes with the largest shares of the heat on this mesh of 1,521 wavevectors, each with its number of equivalent wavevectors, its frequency, speed and lifetime, and their joint share: branch 3 at q = (0, 0, 1/3), ×2, 6 cm⁻¹, 2.4 km/s, 150 ps, 3.4%; branch 3 at q = (0, 1/13, 1/3), ×6, 20 cm⁻¹, 2.7 km/s, 12 ps, 3.0%; branch 1 at q = (1/13, 0, 0), ×6, 11 cm⁻¹, 1.9 km/s, 18 ps, 2.6%; branch 1 at q = (1/13, 0, 1/3), ×6, 9 cm⁻¹, 1.5 km/s, 31 ps, 2.5%; branch 2 at q = (1/13, 0, 1/3), ×6, 10 cm⁻¹, 1.7 km/s, 25 ps, 2.4%; branch 3 at q = (1/13, 0, 0), ×6, 21 cm⁻¹, 2.6 km/s, 8.6 ps, 2.4%; branch 2 at q = (1/13, 0, 0), ×6, 12 cm⁻¹, 1.9 km/s, 12 ps, 1.8%; branch 2 at q = (1/13, 0, 2/3), ×6, 10 cm⁻¹, 1.2 km/s, 34 ps, 1.3%. The modes nearest Γ also stand for the longer waves that the mesh misses, so their shares, and those of the lowest frequencies, depend on the mesh. The four-phonon rates are sampled at random, so the lifetime and share of a mode that is scattered mostly that way can be far off.", "It would be 16% higher without four-phonon scattering, the same with one isotope of each element, and the same by relaxation times, which treat every collision as resisting the flow. Tunnelling between modes gives 37% of it, or 0.23 W/(m K), which is left out of the shares of the heat above. Our own correction for the longest sound waves, which phono3py's mesh samples poorly, gives 4% of the conductivity. In grains of 100 nm, whose walls scatter every phonon, it is 0.57 W/(m K), or 92% as much. That includes 0.23 W/(m K) of tunnelling, which was calculated again with the walls' scattering added to the modes' widths. Of the heat in those grains, tunnelling aside, half is carried below 33 cm⁻¹ and nine tenths below 101, and the lowest three branches carry 60%. Tunnelling isn't calculated again for the mean values without four-phonon scattering and with one isotope of each element, but is held at 0.23 W/(m K).", "By the fitted force constants, the lowest optical mode at Γ is 33 cm⁻¹, moving the atoms mostly perpendicular to c, with 57% of its kinetic energy on Sb and 43% on Te (33% on Te1); and the lowest mode of the waves that double the cell, at q = (0, 0, 3/2), is 15 cm⁻¹, moving the atoms mostly perpendicular to c, with 43% of its kinetic energy on Te (22% on Te2 and 20% on Te1), 30% on Sb and 27% on Pb. Under 40 cm⁻¹ the fit can be off by tens of cm⁻¹, and can hide a weak instability. A mode can be low because its atoms are heavy, so these shares needn't show which atom is held most loosely.", "At 600 K its phonons are strongly damped. Heat then also shifts their frequencies, which is left out, and can change the value by a third or more.", "A separate calculation of its harmonic spectrum, by frozen waves, found no imaginary mode at its own wavevectors."]}, "run_times": {"this_property": ["Drawing of randomly displaced supercells: 1 s on 4 vCPUs (Intel Xeon).", "r²SCAN+rVV10 single point, 118 runs: from 9 s (21 atoms, 16 k-points) to 37 s (35 atoms, 24 k-points) on 16 vCPUs, summing to 37 min.", "r²SCAN DFPT permittivity and Born charges with their ground state (7 atoms, 196 k-points, 392-point k-mesh for the density and further k-points of its own for the field's response): 6.4 min on 4 vCPUs (Intel Xeon 6975P-C).", "phono3py and FourPhonon, phonon Boltzmann transport with three-phonon scattering and randomly sampled four-phonon processes, after a fit of force constants to given forces (7 atoms, 1,521 three-phonon q-points): 6.3 min on 16 vCPUs (AMD EPYC).", "Together these used 12 vCPU-hours."]}}